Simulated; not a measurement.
{"formula": "Y4CS", "space_group": "P2/m", "property": "Bader charges", "method": {"name": "r²SCAN, with Bader's analysis of the density", "program": "our DFT code", "known_error": "In our tests on over 100 crystals, our DFT code's and VASP's mean charges of an element differed by 0.01 e in the median, and by about 0.3 e at most, in perchlorates, where our DFT code's match a calculation with all the electrons."}, "notes": ["A Bader charge is not an oxidation state: in a salt it's usually smaller, and in an alloy it also counts how the atoms share the space.", "Our own script averages the atoms' charges, and gives any maximum of the density on a bond between two like atoms of a non-metal or metalloid to those atoms.", "Electrons between the atoms, as in an electride, count as an atom's unless the density has a maximum there."], "caution": "Some of these results are doubtful; see the notes after them.", "values": {"mean_charges_e": {"Y": null, "C": -2.48, "S": -1.81}, "mean_basin_volumes_Å3": {"Y": 23.6, "C": 22.0, "S": 27.7}, "electrons_outside_the_atoms_per_formula_unit": null}, "structure": {"cell": {"a": 6.391, "b": 3.728, "c": 6.555, "beta": 107.61}, "sites": [["Y", "2m", 0.2398, 0, 0.7692], ["Y", "2n", 0.232, 0.5, 0.2107], ["C", "1a", 0, 0, 0], ["S", "1f", 0, 0.5, 0.5]], "relaxed_in": "r²SCAN", "starting_structure": "a calculated one from the Alexandria database"}, "ground_state": {"method": "r²SCAN", "program": "our DFT code", "energy_above_hull_meV_per_atom": 58, "magnetic_order": "antiferromagnetic"}, "notes_on_the_results": {"notes": ["The density has maxima away from the nuclei, whose 0.41 electrons per formula unit belong to no atom.", "Some are so faint that a small change of the density could remove them. Y has +1.18 e with them and about +1.07 without, so its charge is not settled.", "The basins leave out 3% of the cell, where the density is under 0.001 electrons per bohr³ or belongs to no atom.", "The remaining notes are on the crystal's structure and ground state.", "Only some starts reach its moments, and DFT often gives such a metal moments that the real one lacks, so this one's may not be real."]}, "run_times": {"this_property": ["Our DFT code, r²SCAN single point with Bader charges (12 atoms, 308 k-points, spin-polarised): 43 s on 16 vCPUs (AMD EPYC)."]}}